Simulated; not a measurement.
{"formula": "Mn3Pt4Ga", "space_group": "I4/mmm", "property": "orbital make-up of the electronic states", "method": {"name": "r²SCAN, with Löwdin's projections of the states", "program": "our DFT code", "known_error": "In our tests on 61 crystals, our DFT code and VASP agreed within 0.05 eV on a centre and 1 point on a share nine times in ten, but another choice of orbitals often changes a share by 10 to 60% of itself, and typically moves a centre by 0.1 eV, or by 0.3 for an early metal's d and 0.7 for a metal's p."}, "notes": ["Our DFT code projects the states on free atoms' orbitals, made orthogonal by Löwdin's method, and our own script averages over energy, so counts and shares are approximate.", "A shell's centre is the mean energy of the middle 80% of its filled states, over all its element's atoms, and its marks are the means around their 10% and 90% points. Its count includes its share of the bonds, so a formally empty shell has one too.", "Energies are from the Fermi level, and states are counted down to −12 eV, or −17 for Ga 4s and Ga 4p. A shell may have gaps between its marks, so its centre is a mean and needn't be a level. Weight in a distant band can pull a mark far out, and the centre too.", "Densities of states are of both spins, and are converged to about 5%, except beside narrow peaks and in dips. Those at the Fermi level are averaged over about 0.1 eV, so beside a steep edge they take in its tail.", "The rest of the states lies in shells that aren't named, such as most elements' outer s, or in no orbital, as between the atoms. Most metals' empty p shells aren't projected on, so their neighbours' counts and shares take in part of that weight.", "These states are calculated without spin–orbit coupling, which would split Pt 5d.", "The remaining notes are on the crystal's structure and ground state.", "r²SCAN can give a metal moments that are too large, or that the real one lacks, and can choose the wrong order.", "r²SCAN's large moments on Mn made several metals' volumes over 5% too large in our tests."], "caution": "The crystal's structure or ground state is in some doubt; see the notes after the results.", "structure": {"cell": {"a": 4.049, "c": 14.39}, "sites": [["Mn", "2a", 0, 0, 0], ["Mn", "4e", 0, 0, 0.2498], ["Pt", "8g", 0, 0.5, 0.1226], ["Ga", "2b", 0, 0, 0.5]], "relaxed_in": "r²SCAN", "starting_structure": "a calculated one from the Alexandria database"}, "values": {"filled_shells": {"Mn 3d": {"electrons_per_atom": 5.5, "centre_eV": -3.19, "lower_mark_eV": -5.4, "upper_mark_eV": -1.4}, "Pt 5d": {"electrons_per_atom": 9.1, "centre_eV": -3.82, "lower_mark_eV": -5.9, "upper_mark_eV": -1.7}, "Ga 4s": {"electrons_per_atom": 1.3, "centre_eV": -7.53, "lower_mark_eV": -10.0, "upper_mark_eV": -1.6}, "Ga 4p": {"electrons_per_atom": 2.5, "centre_eV": -4.68, "lower_mark_eV": -7.6, "upper_mark_eV": -1.0}}, "states_at_the_fermi_level_per_eV_per_atom": 0.19, "mean_states_per_eV_per_atom_in_ranges_from_the_fermi_level": {"−1.5 to 0 eV": 0.5, "−0.3 to 0 eV": 0.24, "0 to 0.3 eV": 0.24, "0 to 1.5 eV": 0.48}, "shares_at_the_fermi_level_percent": {"Pt 5d": 31, "Mn 3d": 27, "Ga 4p": 12, "Ga 4s": 3, "the rest": 27}, "states_at_the_fermi_level_per_eV_per_atom_of_its_element": {"Mn 3d": 0.14, "Pt 5d": 0.12, "Ga 4s": 0.038, "Ga 4p": 0.18}}, "ground_state": {"method": "r²SCAN", "program": "our DFT code", "energy_above_hull_meV_per_atom": 17, "magnetic_order": "antiferromagnetic", "kind_of_order_is_decided_in_this_method": false}, "notes_on_the_results": {"notes": ["Within 1.5 eV of the Fermi level the density of states, per eV and atom and averaged over about 0.1 eV, is highest (1.22) at −1.45 eV. Within 1.5 eV of the Fermi level it is lowest (0.18) at −0.05 eV.", "The remaining notes are on the crystal's structure and ground state.", "The magnetic order is undecided, since the lowest states are too close to rank with confidence.", "In its magnetic order, a distortion strains the crystal by up to 0.4%, which is averaged out in the structure that is given."]}, "run_times": {"this_property": ["Our DFT code, r²SCAN single point with density of states (16 atoms, 294 k-points, 12×12×12 k-mesh for the density of states, spin-polarised): 2.8 min on 16 vCPUs (AMD EPYC)."]}}